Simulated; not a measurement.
{"formula": "KLiTe", "space_group": "P4/nmm", "property": "spin–orbit splittings at the band edges", "method": {"name": "r²SCAN with spin–orbit coupling", "program": "dft", "known_error": "In our tests on 11 semiconductors with no atom heavier than tellurium, r²SCAN's split-off energies were typically 5% under the measured ones (in Carrier and Wei, arXiv:cond-mat/0403409), while its gaps are usually too narrow, and its spin splittings have had only one test against measurement (Sakano et al., arXiv:1205.3005)."}, "notes": ["The bands, and so the gap, were made self-consistent with spin–orbit coupling, with no atom moved.", "The crystal has an inversion, which with time reversal keeps every level twofold, so no band's spins are split.", "The remaining notes are on the crystal's structure and ground state.", "The gap in r²SCAN+rVV10 is typically 20 to 30% too narrow, by our tests.", "With spin–orbit coupling a gap in r²SCAN+rVV10 is usually too narrow, so it needn't be nearer the real one than the gap without."], "caution": "The crystal's structure or ground state is in some doubt; see the notes after the results.", "values": {"r²SCAN_gap_without_the_coupling_eV": 3.18, "r²SCAN_gap_with_the_coupling_eV": 2.94, "valence_top_at": "Γ", "conduction_bottom_at": "Γ", "valence_split_off_energy_eV": 0.76, "valence_spin_splitting_meV": 0, "valence_spin_splitting_coefficient_α_eV_Å": 0, "conduction_spin_splitting_meV": 0, "conduction_spin_splitting_coefficient_α_eV_Å": 0}, "structure": {"origin_choice": 2, "cell": {"a": 4.806, "c": 7.647}, "sites": [["K", "2c", 0.25, 0.25, 0.3355], ["Li", "2a", 0.75, 0.25, 0], ["Te", "2c", 0.25, 0.25, 0.7999]], "relaxed_in": "r²SCAN+rVV10", "starting_structure": "a measured one from the Crystallography Open Database"}, "ground_state": {"method": "r²SCAN+rVV10", "program": "dft", "energy_above_hull_meV_per_atom": 0, "magnetic_order": "none"}, "notes_on_the_results": {"notes": ["Without the coupling, the valence edge at Γ has three levels within 231 meV. With it, the second pair of levels there lies 152 meV lower than the first, and the third 861 meV lower. That fits one threefold level which the crystal field has split, with a split-off energy of 760 meV, though the levels' orbitals weren't examined.", "Without the coupling, the conduction edge isn't a threefold level that lies clear of the other bands, so it gets no split-off energy.", "The remaining notes are on the crystal's structure and ground state.", "Learned potentials relaxed some other structures of this formula and put them higher, and DFT didn't calculate them, so one may still be lower."]}, "run_times": {"this_property": ["r²SCAN single point, 2 runs (6 atoms): 5 s (75 k-points) and 6 s (216 k-points) on 4 vCPUs (Intel Xeon).", "r²SCAN single point with band energies, 2 runs (6 atoms, 75 k-points): 5 s (bands at 11 k-points) and 7 s (bands at 58 k-points) on 4 vCPUs (Intel Xeon).", "r²SCAN+SOC single point with band energies (6 atoms, 75 k-points, with a search for the band edges over many further k-points): 5 s on 16 vCPUs (AMD EPYC).", "Together these used 2.9 vCPU-minutes."]}}